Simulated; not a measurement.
{"formula": "Ba3UVS6", "space_group": "R-3c", "property": "magnetic ground state among collinear orders", "method": {"name": "r²SCAN+rVV10", "program": "dft", "known_error": "On compounds of Ce, Yb and the actinides in our tests, it told rightly whether a magnet has a net moment or is an antiferromagnet in 29 of 41, and gave moments to 30 of 43 that have no magnetic order. Its competing phases and elements may have used any of our builds. Put on one zero, their energies agreed within 0.13 meV per atom in nine of ten, but about one magnetic run in fifty ended in another state."}, "notes": ["The moments are spins alone, and a site's is that within a sphere whose radius is about 0.4 of its atom's shortest bond.", "The values with spin–orbit coupling rest on a further run, with no atom moved and the spins started along c. All the others leave it out. A small change in an actinide's spin doesn't show that the coupling matters little.", "A partly filled 5f shell has several states in r²SCAN, and a calculation can end in one that is up to 0.1 eV per atom above the lowest, with another gap and another ranking of the magnetic orders.", "The moments on uranium are the spins alone, without the orbital moment, which opposes the spin and is usually as large or larger. The real moments on uranium, and their order, may be quite different, or they may vanish.", "r²SCAN puts the filled 5f levels of uranium too high and the empty ones too low, so the real gap may be much wider than r²SCAN's."], "caution": "Some of these results are doubtful; see the notes after them.", "values": {"magnetic_order": "antiferromagnetic", "kind_of_order_is_decided_in_this_method": true, "net_moment_μB_per_formula_unit": 0.0, "site_moments_μB": {"U": [2.01, -2.01], "V": [2.23, -2.23], "S": [0.03, -0.03]}, "with_spin_orbit": {"sizes_of_spin_moments_μB": {"U": 1.89, "V": 2.24}}, "without_it_on_the_same_k_points": {"sizes_of_spin_moments_μB": {"U": 2.01, "V": 2.23}}, "list_of_orders_from_another_structure_or_filling": [{"order": "the ground state's order (spins opposed in none of the U–V pairs at 3.39 Å, all at 7.00 Å, none at 7.03 Å, all of the U–U pairs at 7.25 Å and none at 7.30 Å)", "energy_meV_per_magnetic_atom": -2.6}, {"order": "parallel spins", "energy_meV_per_magnetic_atom": 0}, {"order": "spins opposed in all of the U–V pairs at 3.39 Å, none at 7.00 Å, all at 7.03 Å, all of the U–U pairs at 7.25 Å and none at 7.30 Å", "energy_meV_per_magnetic_atom": 13.7}, {"order": "U opposed to V (spins opposed in all of the U–V pairs at 3.39 Å, all at 7.00 Å, all at 7.03 Å, none of the U–U pairs at 7.25 Å and none at 7.30 Å)", "energy_meV_per_magnetic_atom": 17.3}]}, "structure": {"cell": {"a": 12.01, "c": 13.556}, "sites": [["Ba", "18e", 0.3779, 0, 0.25], ["U", "6a", 0, 0, 0.25], ["V", "6b", 0, 0, 0], ["S", "36f", 0.0247, 0.1782, 0.3855]], "relaxed_in": "r²SCAN+rVV10", "starting_structure": "a guess, made by putting other elements into another crystal's structure, and relaxing or resizing it with learned potentials"}, "ground_state": {"method": "r²SCAN+rVV10", "program": "dft", "energy_above_hull_meV_per_atom": 0}, "notes_on_the_results": {"notes": ["By their coarse meshes of k-points, the list's energies can be several meV off.", "The runs in the list of orders had another structure, spin state or filling of the orbitals than the ground state, so their energies don't measure the coupling of its spins.", "Spins are parallel out to 6.78 Å, and opposed in 2/3 of the U–V pairs at 7.03 Å and in 2/3 of the U–U pairs at 7.29 Å. The spins form alternating (110) layers, 6.0 Å apart.", "This is the lowest state found from 20 collinear starts. The list's distances and energies, per U or V atom, are from rougher runs with fewer k-points, on one structure close to the final one. With the two compared states relaxed and with the full k-points, this state lies 2.6 meV per U or V atom below parallel spins. The list leaves out further states, from +28 up.", "Parallel spins gain 94 meV per U or V atom on leaving the crystal's symmetry, under which the electrons share a degenerate level's orbitals equally. That comes from filling some of those orbitals rather than others, together with the distortion, and mostly from the filling if the atoms hardly move. The comparison of the orders allows for it.", "A distortion to a lower symmetry shifts atoms by up to 0.02 Å, which is averaged out in the structure that is given. Before that averaging, U has 6 S (4 at 2.71 and 2 at 2.75 Å).", "The ground state's band edges weren't searched for again with spin–orbit coupling, so its gap with that may be too wide."]}}